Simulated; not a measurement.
{"formula": "Cd2PdO4", "space_group": "Pbam", "property": "orbital make-up of the electronic states", "method": {"name": "r²SCAN, with Löwdin's projections of the states", "program": "our DFT code", "known_error": "In our tests on 61 crystals, our DFT code and VASP agreed within 0.05 eV on a centre and 1 point on a share nine times in ten, but another choice of orbitals often changes a share by 10 to 60% of itself, and typically moves a centre by 0.1 eV, or by 0.3 for an early metal's d and 0.7 for a metal's p."}, "notes": ["Our DFT code projects the states on free atoms' orbitals, made orthogonal by Löwdin's method, and our own script averages over energy, so counts and shares are approximate.", "A shell's centre is the mean energy of the middle 80% of its filled states, over all its element's atoms, and its marks are the means around their 10% and 90% points. Its count includes its share of the bonds, so a formally empty shell has one too.", "What a shell has below the lowest energy that is counted, as in the 2s bands of N, O and F, is left out, so its count can be short.", "In our tests against measurement (in arXiv:1505.05245 and arXiv:2007.11150), r²SCAN put the d states of Zn and Cd 1.6 to 3.2 eV too high.", "Energies are from the valence-band top, and states are counted down to −12 eV, or −17 for Cd 4d. A shell may have gaps between its marks, so its centre is a mean and needn't be a level. Weight in a distant band can pull a mark far out, and the centre too.", "The shares of the highest filled and the lowest empty state are means over any states that are degenerate with them. Those within 0.3 eV can differ, since a flatter band nearby can outweigh that state.", "The rest of the states lies in shells that aren't named, such as most elements' outer s, or in no orbital, as between the atoms. Most metals' empty p shells aren't projected on, so their neighbours' counts and shares take in part of that weight.", "The remaining notes are on the crystal's structure and ground state.", "The gap of an oxide of Zn, Cd, In or tetravalent Sn in r²SCAN is often half the real one."], "structure": {"cell": {"a": 5.56, "b": 9.743, "c": 3.12}, "sites": [["Cd", "4g", 0.0624, 0.3224, 0], ["Pd", "2b", 0, 0, 0.5], ["O", "4g", 0.224, 0.039, 0], ["O", "4h", 0.1345, 0.8093, 0.5]], "relaxed_in": "r²SCAN", "starting_structure": "a calculated one, made by putting other elements into a structure from the Materials Project or the Crystallography Open Database and relaxing it with the learned potential PET-OMat"}, "values": {"filled_shells": {"Cd 4d": {"electrons_per_atom": 9.9, "centre_eV": -7.19, "lower_mark_eV": -7.8, "upper_mark_eV": -5.3}, "Pd 4d": {"electrons_per_atom": 7.9, "centre_eV": -3.91, "lower_mark_eV": -6.4, "upper_mark_eV": -1.2}, "O 2p": {"electrons_per_atom": 5.1, "centre_eV": -3.15, "lower_mark_eV": -6.7, "upper_mark_eV": -1.0}}, "shares_within_0.3_eV_of_the_valence_band_top_percent": {"O 2p": 76, "Pd 4d": 14, "Cd 4d": 8, "the rest": 1}, "shares_within_0.3_eV_of_the_conduction_band_bottom_percent": {"Pd 4d": 45, "O 2p": 42, "Cd 4d": 1, "the rest": 12}, "shares_of_the_highest_filled_state_percent": {"O 2p": 76, "Pd 4d": 14, "Cd 4d": 9, "the rest": 1}, "shares_of_the_lowest_empty_state_percent": {"Pd 4d": 44, "O 2p": 29, "the rest": 27}}, "ground_state": {"method": "r²SCAN", "program": "our DFT code", "energy_above_hull_meV_per_atom": 0, "magnetic_order": "none"}, "run_times": {"this_property": ["Our DFT code, r²SCAN single point with density of states (14 atoms, 162 k-points, 1,080-point k-mesh for the density of states): 11 s on 16 vCPUs (AMD EPYC)."]}}